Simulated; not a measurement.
{"formula": "La2S3", "space_group": "Pnma", "property": "the elastic constants, and the bulk, shear and Young's moduli, in HSE06", "method": {"name": "small strains in HSE06, starting from the crystal as relaxed in HSE06", "program": "dft", "run_in": "HSE06", "as_run": ["The DFT code strained the relaxed crystal in HSE06. Its stresses are corrected for a coarse k-mesh by runs of r²SCAN."], "in_general": "The crystal is relaxed in HSE06, with D3 dispersion if its ground state is in HSE06+D3 or has layers, chains or molecules, and strained slightly along each independent direction, in its magnetic order. Each cell's atoms are relaxed on a coarse k-mesh, and r²SCAN's change of stress on a fine one corrects for that, except in magnetic, correlated or nearly gapless insulators. The moduli are Hill's means at 0 K. The DFT code relaxes the crystal and each strained cell's atoms, and gives the stresses. Our own scripts combine them and fit the constants."}, "notes": ["The DFT code strained the relaxed crystal in HSE06. Its stresses are corrected for a coarse k-mesh by runs of r²SCAN."], "values": {"bulk_modulus_in_HSE06_in_GPa": 74, "shear_modulus_in_HSE06_in_GPa": 36, "Young's_modulus_in_HSE06_in_GPa": 92}, "structure": {"cell": {"a": 7.595, "b": 4.147, "c": 15.871}, "sites": [["La", "4c", 0.1469, 0.25, 0.2045], ["La", "4c", 0.2642, 0.25, 0.9557], ["S", "4c", 0.0114, 0.25, 0.3905], ["S", "4c", 0.145, 0.25, 0.7806], ["S", "4c", 0.3718, 0.25, 0.5672]], "relaxed_in": "HSE06", "starting_structure": "a measured one from the Crystallography Open Database"}, "notes_on_the_results": {"notes": ["Elastic constants in GPa (atoms relaxed under strains of about 1%, x along a and y in the plane of a and b): C₁₁ = 103, C₁₂ = 54.2, C₁₃ = 53.3, C₂₂ = 142, C₂₃ = 49.4, C₃₃ = 113, C₄₄ = 35.7, C₅₅ = 37.0, C₆₆ = 40.5.", "A polycrystal, by Hill's mean: bulk modulus 74.2 GPa, shear modulus 35.7 GPa, Young's modulus 92.2 GPa, Poisson's ratio 0.29.", "Held at HSE06's lattice and not its own, and with its atoms relaxed, r²SCAN gives a bulk modulus of 77.4 GPa and a shear modulus of 36.1 GPa."]}, "run_times": {"this_calculation": ["r²SCAN relaxation in a fixed cell for the elastic constants, 7 runs (20 atoms, 48 k-points): from 13 s (4 steps) to 59 s (5 steps) on 16 vCPUs, summing to 2.9 min.", "HSE06 relaxation in a fixed cell for the elastic constants, 6 runs (20 atoms, 8 k-points): from 17 s (3 steps) to 26 s (4 steps) on 16 vCPUs, summing to 2.0 min.", "r²SCAN single point for the elastic constants, 12 runs (20 atoms): from 7 s (8 k-points) to 49 s (48 k-points) on 4 vCPUs (AMD EPYC), summing to 3.8 min.", "Together these used 93 vCPU-minutes."]}}